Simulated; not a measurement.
{"formula": "Co2IO6", "space_group": "P2/m", "property": "refractive index and optical absorption", "method": {"name": "r²SCAN+U by independent particles, moved to HSE06's gap, without excitons, local fields, phonons or spin–orbit coupling", "program": "dft", "known_error": "We have no test on magnets, and in our tests on 54 other crystals with direct gaps over 1.2 eV, it missed the refractive index measured below the gap by 3% on average."}, "notes": ["In a magnet one shift for all transitions is crude, and those within an ion's own shell, which colour many such crystals, are missing. If p, d or f levels of I form a band edge, spin–orbit coupling mixes them, which can brighten a weak or forbidden transition, though not one that parity forbids.", "The onsets share the error of HSE06's gap. In our tests on 44 magnetic insulators of 3d metals, HSE06 missed the measured gap, mostly an edge of absorption, by 0.7 eV on average, and was usually too wide.", "Coordinates of k are in the reciprocal axes of the conventional cell.", "The remaining notes are on the crystal's structure and ground state.", "In our tests on oxides, the gap in r²SCAN with a U missed measured ones by 0.5 eV on average, and was about as often too wide as too narrow.", "r²SCAN+U can choose the wrong magnetic order, or give one to a crystal that really has none.", "With a U, an order of the d orbitals can distort a crystal far more than it really does."], "values": {"refractive_index_at_long_wavelengths": 2.31, "electronic_permittivity": 5.35, "refractive_index_at_589_nm": 2.5, "refractive_index_at_589_nm_by_polarisation": {"along b": 2.0, "at 7° from a": 2.49, "nearly perpendicular to the ab plane": 2.92}, "birefringence_at_long_wavelengths": 0.24, "birefringence_at_589_nm": 0.919, "abbe_number": null, "onset_of_direct_absorption_at_1_per_μm_eV": 1.81, "onset_above_band_gap_eV": 0.02, "onset_of_direct_absorption_at_10_per_μm_eV": 1.85, "direct_absorption_at_589_nm_per_μm": 12, "efficiency_of_an_ideal_solar_cell_0.5_μm_thick_by_direct_absorption_percent": 26.7}, "structure": {"cell": {"a": 4.777, "b": 8.407, "c": 5.133, "beta": 91.02}, "sites": [["Co", "2i", 0, 0.1932, 0], ["Co", "2l", 0.5, 0.3055, 0.5], ["I", "1c", 0, 0, 0.5], ["I", "1e", 0.5, 0.5, 0], ["O", "2m", 0.1941, 0, 0.8144], ["O", "2n", 0.3001, 0.5, 0.3115], ["O", "4o", 0.2262, 0.163, 0.3531], ["O", "4o", 0.2802, 0.3406, 0.8324]], "relaxed_in": "r²SCAN+U (U = 2.3 eV on Co)", "starting_structure": "a calculated one from the Alexandria database"}, "ground_state": {"method": "r²SCAN+U", "program": "dft", "energy_above_hull_meV_per_atom": 25, "magnetic_order": "antiferromagnetic", "kind_of_order_is_decided_in_this_method": false}, "notes_on_the_results": {"notes": ["Every transition is moved up by 0.89 eV, which makes the least direct gap 1.81 eV, as in HSE06. That is also its band gap, to within 0.02 eV.", "The transition across r²SCAN+U's least direct gap, at a point near k = (0.41, 0, −0.46), is weak: its Kane energy 2|p|²/m is 0.09 eV, as a mean over polarisations. No transition at that point up to 3.0 eV higher has a mean Kane energy of 1 eV. But absorption is strong just above that gap, so the transition across the least direct gap doesn't describe the edge.", "The polarisations' onsets lie close together: their spread, from where one reaches 1 per μm to where all do, is 0.03 eV.", "Up to 9 eV, the mean ε₂, smoothed by 0.1 eV, has peaks of 3.7 at 2.3 eV, 1.8 at 3.3 eV, 2.9 at 3.9 eV and 3.3 at 5.5 eV.", "Light of 589 nm lies above the direct gap, so the index there is the real part of a complex one, which we haven't tested and which can change fast with the wavelength. The mean index doesn't rise from 656 nm to 486, where it is 2.80 and 2.26, so it has no Abbe number.", "Sunlight (AM1.5G) offers 19.9 mA/cm² above the band gap of 1.79 eV, of which a film 500 nm thick on a mirror, with no reflection at its front, absorbs 19.4. With only the radiative loss of a perfect absorber with that gap, a film's efficiency would be 26.7%.", "The remaining notes are on the crystal's structure and ground state.", "The crystal's relaxation began in space group Pnnm with 18 atoms in the primitive cell, and didn't keep that symmetry."]}, "run_times": {"this_property": ["HSE06 single point with band energies (18 atoms, 40 k-points, bands at 8 k-points, spin-polarised): 76 s on 16 vCPUs (Intel Xeon).", "r²SCAN+U single point with independent-particle optics (18 atoms, 192 k-points, 48-point k-mesh for the optics, 155 bands, k·p interpolation between the k-points, spin-polarised): 2.2 min on 16 vCPUs (Intel Xeon).", "r²SCAN+U single point with independent-particle optics (18 atoms, 192 k-points, 1 k-point for the optics, 43 empty bands, spin-polarised): 3.0 min on 16 vCPUs (Intel Xeon).", "Together these used 1.7 vCPU-hours."]}}